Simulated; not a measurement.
{"formula": "RbIr2F11", "space_group": "Ibam", "property": "Bader charges", "method": {"name": "r²SCAN, with Bader's analysis of the density", "program": "our DFT code", "known_error": "In our tests on over 100 crystals, our DFT code's and VASP's mean charges of an element differed by 0.01 e in the median, and by about 0.3 e at most, in perchlorates, where our DFT code's match a calculation with all the electrons."}, "notes": ["Sites are numbered by element in the order of the structure's list, and are given only where an element's atoms differ by 0.05 e or more.", "A Bader charge is not an oxidation state: in a salt it's usually smaller, and in an alloy it also counts how the atoms share the space.", "Our own script averages the atoms' charges, and gives any maximum of the density on a bond between two like atoms of a non-metal or metalloid to those atoms.", "The values leave out spin–orbit coupling.", "The remaining notes are on the crystal's structure and ground state.", "The ground state's two gaps alone don't show whether spin–orbit coupling has inverted the bands.", "With spin–orbit coupling a gap in r²SCAN is usually too narrow, unless the bands are inverted, so it needn't be nearer the real one than the gap without.", "The magnetic orders were compared without spin–orbit coupling, which is strong on Ir, and can change which is lowest.", "r²SCAN can choose the wrong magnetic order, or give one to a crystal that really has none."], "caution": "The crystal's structure or ground state is in some doubt; see the notes after the results.", "structure": {"cell": {"a": 9.32, "b": 9.634, "c": 11.426}, "sites": [["Rb", "4a", 0, 0, 0.25], ["Ir", "8j", 0.1369, 0.3428, 0], ["F", "4d", 0.5, 0, 0], ["F", "8j", 0.237, 0.6941, 0], ["F", "16k", 0.0292, 0.2535, 0.1165], ["F", "16k", 0.2459, 0.4309, 0.1165]], "relaxed_in": "r²SCAN", "starting_structure": "a calculated one from the Alexandria database"}, "values": {"mean_charges_e": {"Rb": 0.96, "Ir": 2.52, "F": -0.55}, "charges_of_unlike_sites_e": {"F1": -0.59, "F2": -0.5, "F3": -0.55, "F4": -0.55}, "mean_basin_volumes_Å3": {"Rb": 26.6, "Ir": 11.0, "F": 15.6}}, "ground_state": {"method": "r²SCAN", "program": "our DFT code", "energy_above_hull_meV_per_atom": 17, "magnetic_order": "antiferromagnetic", "kind_of_order_is_decided_in_this_method": false}, "notes_on_the_results": {"notes": ["The basins leave out 14% of the cell, where the density is under 0.001 electrons per bohr³.", "The remaining notes are on the crystal's structure and ground state.", "The magnetic order is undecided, since the lowest states are too close to rank with confidence.", "The gap depends on the order: in r²SCAN and on the same k-points, another state, with a net moment of 4.0 μB per formula unit, has a gap that is 0.14 eV narrower.", "Without a U, the gap in r²SCAN of a compound with moments on an open d shell can be several times too narrow.", "By the formula's charges, its Ir has four 5d electrons, and in an octahedron spin–orbit coupling usually leaves such an ion with no moment (J = 0). So the real crystal may well have no moments on Ir, and no order of them. In our tests K₂OsBr₆ and Ba₂YIrO₆ kept their moments even with the coupling, though both are really non-magnetic (Warzanowski et al., doi:10.1103/PhysRevB.108.125120, 2023; and Hammerath et al., arXiv:1707.06027, 2017)."]}, "run_times": {"this_property": ["Our DFT code, r²SCAN single point with Bader charges (28 atoms, 72 k-points, spin-polarised): 69 s on 16 vCPUs (Intel Xeon)."]}}